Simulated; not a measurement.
{"formula": "Ca4Al6O12(SO4)", "space_group": "I-43m", "property": "elastic stiffness", "method": {"name": "r²SCAN, from the stresses under strains of about 1% with the atoms relaxed, at 0 K", "program": "dft", "known_error": "In our tests of r²SCAN on semiconductors and insulators without moments, the bulk modulus was typically 6% from the measured one (167 crystals), and the shear modulus 4%, mostly too high (57)."}, "notes": ["The constants are the independent ones, in Voigt's notation.", "The first three moduli are a polycrystal's, as Hill's means of Reuss's and Voigt's bounds, and they give the sound speeds and the Debye temperature. The hydrostatic bulk modulus is a single crystal's, in the limit of zero pressure. The minimum conductivity is Cahill's estimate of what vibrations alone would carry in the same solid fully disordered, at high temperature, and isn't the crystal's.", "An elastically stable crystal can still have unstable vibrations.", "The remaining notes are on the crystal's structure and ground state.", "The gap in r²SCAN is typically 20 to 30% too narrow, by our tests."], "values": {"bulk_modulus_GPa": 96.2, "shear_modulus_GPa": 35.8, "young_modulus_GPa": 95.6, "poisson_ratio": 0.33, "elastically_stable": true, "elastic_constants_GPa": {"C11": 122, "C12": 83.2, "C44": 53.6}, "density_g_per_cm3": 2.5, "hydrostatic_bulk_modulus_GPa": 96.2, "bulk_modulus_bounds_GPa": [96.2, 96.2], "shear_modulus_bounds_GPa": [31.6, 40.0], "universal_anisotropy_index": 1.3, "bulk_over_shear_modulus": 2.69, "young_moduli_along_x_y_z_GPa": [55.1, 55.1, 55.1], "linear_compressibilities_along_x_y_z_per_TPa": [3.46, 3.46, 3.46], "longitudinal_sound_speed_km_per_s": 7.59, "transverse_sound_speed_km_per_s": 3.79, "mean_sound_speed_km_per_s": 4.25, "debye_temperature_K": 513, "minimum_lattice_thermal_conductivity_W_per_m_K": 1.4}, "measured": ["Measured on Ca4Al6SO16 (cubic): density 2.61 g/cm³.", "Measured on Ca4Al6(SO4)O12 (ye'elimite, I4132): density 2.61 g/cm³ (from unit cell, X-ray)."], "structure": {"cell": {"a": 9.328}, "sites": [["Ca", "8c", 0.2644, 0.2644, 0.2644], ["Al", "12d", 0.25, 0.5, 0], ["S", "2a", 0, 0, 0], ["O", "8c", 0.4082, 0.4082, 0.4082], ["O", "24g", 0.157, 0.157, 0.4627]], "relaxed_in": "r²SCAN", "starting_structure": "a calculated one from the Materials Project"}, "ground_state": {"method": "r²SCAN", "program": "dft", "energy_above_hull_meV_per_atom": 53, "magnetic_order": "none"}, "notes_on_the_results": {"notes": ["The remaining notes are on the crystal's structure and ground state.", "Another structure of this formula, one from the Materials Project in space group Aem2, lies 43 meV per atom below the crystal."]}, "run_times": {"this_property": ["r²SCAN relaxation in a fixed cell for the elastic constants, 3 runs (27 atoms, 4×4×4 k-mesh): from 12 s (1 step) to 40 s (6 steps) on 16 vCPUs (Intel Xeon), summing to 91 s."]}}